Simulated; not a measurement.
{"material": "amorphous Ta₂O₅", "defect": "La in place of Ta", "method": "These results are calculated by density functional theory, in the hybrid HSE06 unless a key names another functional. The film is modelled by 6 periodic cells, with no surface, which were chosen from 8 for a low energy and a wide gap. First the learned potential PET-MAD-S 1.6 quenched them from the melt at about 70 K/ps, with springs to keep hot anions from pairing. r²SCAN then aged each by keeping whichever of over 100 local disturbances lowered it, and r²SCAN+rVV10 relaxed it to zero stress. Plain r²SCAN then relaxed its atoms once more. Each site is a random Ta atom of a cell. The film only relaxes about the defect, and isn't melted or annealed with it, so an impurity that was there during growth may be bonded otherwise. Our plane-wave PAW DFT code relaxed each charge at fixed volume and spin, first in r²SCAN (500 eV) from distorted starts and from the neighbouring charges' structures, and then in HSE06 (450 eV) from the best of those, at Γ. Spin–orbit coupling and zero-point motion are left out. Charged cells have Kumagai and Oba's correction, and vertical levels that of Gake et al., both in our own code, with the film's dielectric constants from perturbation theory in r²SCAN, at Γ in one to three of its cells.", "known_error": "In our tests, mostly on vacancies, H and main-group guests in oxides and nitrides, a site's thermodynamic level in HSE06 moved by 0.05 eV in VASP at the same structures (root mean square), by 0.2 in a cell four times as large, and by 0.2 with 60% more starts, which moved a mean of six sites by 0.1. Most hardly moved, and a few by 1 eV or more. Those starts moved HSE06's vertical levels by 0.4 eV, and formation energies in both HSE06 and r²SCAN by 0.2, apart from two sites in Si₃N₄. Where we compared them, HSE06's gaps of such cells lay from about 1.5 eV under measured ones (SiO₂ and AlN) to about 1 over (Nb₂O₅), so whether a level near an edge is in a real film's gap isn't settled.", "check_against_measurements": "In HSE06, eleven vertical levels in amorphous oxides were 0.9 eV from measured absorption, photoemission and detrapping energies (root mean square), which misses our bar of 0.6, though an absorption also has the attraction that these leave out. The error in a change was 1.2 eV, against 2.1 for predicting none. HSE06's thermodynamic levels in two silicate glasses failed against redox potentials in melts: under 80% of pairs were in order, and changes were worse than predicting none. A melt compensates each charge and these cells don't, and the errors follow the defect's charge, by about 1 eV for each unit.", "definitions": "A level is the Fermi level at which two relaxed charges are equal in energy, whatever barrier lies between them. A vertical level keeps the atoms of its first charge, and has no attraction between electron and hole. Each method's edges are its own highest filled and lowest empty levels of the same cell with nothing added. They can be tail states, and they and the film's own traps can lie on the miscoordinated atoms that a fast quench leaves. U is the level at which a charge gains an electron less that at which it loses one. It is given only at sites where every carrier is on or beside the defect, and the spin on the La changes in both steps with no bond between anions made or broken, so its mean needn't be the difference of the mean levels. A carrier counts as spread if under about half of it lies in a sphere of 15 atoms' volume. So small a cell can't hold a shallow, hydrogen-like state. A state with no unpaired electron is spin-restricted. Each method has its own state of each charge, which is the lowest that it found, except that one with a spread carrier has to be 0.7 eV lower to count, and one with a carrier trapped elsewhere 0.5 eV. Charges that weren't tried can be lower, as the film itself can trap further carriers. A bond is any contact within 0.45 Å of the covalent radii's sum that no third atom bridges at over 80°. Formation energies have the Fermi level at the method's own valence edge, and exchange atoms with double hcp La and bcc Ta. They leave out what the glass itself gained, where undoing the defect shows a gain. If the La held all the change, its formal valence would be the charge plus 5. An atom's spin or share is that in its Voronoi cell.", "charges_tried": ["0", "−1", "−2"], "site": "3 of 6", "place_angstrom": [4.91, 7.6, 0.51], "bonds_of_the_Ta_that_was_there_in_r2scan": "O at 1.87, O at 1.88, O at 1.95, O at 2.03, O at 2.05, O at 2.15 Å", "the_host_cells_atoms_by_number_of_bonds_in_r2scan": {"O": {"2": 53, "3": 22}, "Ta": {"5": 11, "6": 16, "7": 3}}, "structure_before_relaxing_made_from_the_r2scan_host": {"lattice_angstrom": [[11.624, -0.407, 0.183], [-0.397, 11.579, -0.076], [0.184, -0.077, 10.814]], "positions_angstrom": {"O1": [2.91, 5.74, 5.23], "O2": [9.47, 3.87, 9.41], "O3": [9.46, 6.57, 5.04], "O4": [4.05, 11.35, 11.11], "O5": [1.87, 8.79, 4.01], "O6": [4.8, 4.68, 3.79], "O7": [8.58, 9.22, 6.25], "O8": [9.9, 10.97, 2.96], "O9": [0.18, 5.49, 5.6], "O10": [2.19, 9.93, 1.69], "O11": [-0.23, 8.32, 6.18], "O12": [9.39, 3.57, 1.46], "O13": [-0.16, 4.14, 3.32], "O14": [2.23, 11.22, 5.72], "O15": [3.24, 1.93, 1.43], "O16": [4.48, 6.99, 6.96], "O17": [4.44, 8.81, 9.88], "O18": [5.48, 8.97, 5.09], "O19": [1.56, 3.87, 1.14], "O20": [4.92, 6.21, 9.63], "O21": [5.24, 0.93, 8.6], "O22": [9.74, 9.31, 0.92], "O23": [8.48, 1.84, 3.33], "O24": [10.16, 2.31, 7.24], "O25": [7.59, 8.34, 3.46], "O26": [4.18, 1.59, 3.75], "O27": [10.09, -0.37, 7.92], "O28": [4.41, 3.44, 9.27], "O29": [1.49, 6.33, 2.96], "O30": [11.2, 1.51, 1.53], "O31": [-0.09, 6.08, 8.19], "O32": [5.13, 4.33, 6.66], "O33": [-0.27, 8.4, 2.58], "O34": [5.94, 2.55, 2.35], "O35": [7.23, 10.84, 2.43], "O36": [6.73, 3.68, 8.77], "O37": [1.76, 13.21, -1.05], "O38": [2.32, 7.27, 9.05], "O39": [6.88, 7.98, 7.79], "O40": [6.9, 8.16, 10.64], "O41": [7.65, 4.67, 3.51], "O42": [7.25, 4.02, 0.59], "O43": [9.58, 0.05, 10.85], "O44": [4.47, 10.83, 3.06], "O45": [11.07, 4.9, 0.4], "O46": [9.02, 6.4, 2.07], "O47": [0.69, 7.58, 11.17], "O48": [9.08, 4.74, 6.98], "O49": [2.39, 8.75, 6.8], "O50": [6.99, 10.84, 4.9], "O51": [8.37, 1.56, 9.04], "O52": [4.29, 4.05, 0.85], "O53": [3.9, 2.04, 6.41], "O54": [9.53, 7.35, 7.84], "O55": [-0.35, 10.74, 5.89], "O56": [5.95, 5.96, 11.87], "O57": [0.88, 0.93, 7.91], "O58": [3.18, -1.08, 8.9], "O59": [7.08, 11.04, 7.51], "O60": [3.07, 7.34, 1.13], "O61": [5.25, 8.53, 2.11], "O62": [0.72, -0.31, 0.19], "O63": [7.61, 5.75, 9.79], "O64": [0.04, 9.92, 8.49], "O65": [0.96, 2.04, 5.49], "O66": [4.92, 9.73, 7.63], "O67": [6.52, 6.42, 5.03], "O68": [2.02, 0.41, 3.39], "O69": [6.92, -0.78, 10.13], "O70": [1.96, 4.55, 9.61], "O71": [7.03, 2.34, 6.74], "O72": [9.84, 0.5, 5.37], "O73": [8.9, 9.35, 9.11], "O74": [9.72, 6.78, 10.38], "O75": [2.49, 3.43, 3.85], "Ta76": [10.29, 7.63, 1.27], "Ta77": [10.3, 11.22, 1.13], "Ta78": [0.98, 6.12, 9.67], "Ta79": [8.75, 0.09, 3.91], "Ta80": [5.81, 4.73, 10.26], "Ta81": [4.82, 5.68, 5.52], "Ta82": [10.14, 9.24, 7.38], "Ta83": [10.43, 6.03, 6.7], "Ta84": [1.26, 9.54, 5.57], "Ta85": [11.37, 3.35, 1.74], "Ta86": [1.44, 5.05, 4.26], "Ta87": [9.15, 4.9, 10.83], "Ta88": [5.32, 2.56, 7.62], "Ta89": [5.12, -0.74, 9.55], "Ta90": [1.64, 8.18, 2.1], "Ta91": [2.95, 3.08, 10.59], "Ta92": [7.98, 7.63, 9.27], "Ta93": [6.03, 9.7, 3.36], "Ta94": [8.53, -0.27, 9.2], "Ta95": [7.65, 3.27, 2.39], "Ta96": [1.54, -0.26, 9.19], "Ta97": [6.67, 9.5, 6.53], "Ta98": [4.18, 3.25, 2.73], "Ta99": [2.67, 1.37, 5.02], "Ta100": [3.47, 0.06, 2.2], "Ta101": [11.16, 0.83, 6.7], "Ta102": [8.04, 6.6, 3.88], "Ta103": [8.47, 3.08, 7.84], "Ta104": [3.69, 8.22, 8.07], "La105": [4.91, 7.6, 0.51]}}, "gap_in_hse06_ev": 4.79, "gap_in_r2scan_ev": 3.71, "levels": [{"charges": "0/−1", "above_valence_edge_in_hse06_ev": 2.57, "below_conduction_edge_in_hse06_ev": 2.22, "above_valence_edge_in_r2scan_ev": 1.63, "notes_on_hse06": ["Here the spin changes on the atoms beside the La, and hardly on the La itself."]}, {"charges": "−1/−2", "above_valence_edge_in_hse06_ev": 1.47, "below_conduction_edge_in_hse06_ev": 3.32, "above_valence_edge_in_r2scan_ev": 0.71, "notes_on_hse06": ["Here the spin changes on the atoms beside the La, and hardly on the La itself."]}, {"charges": "0/−2", "above_valence_edge_in_hse06_ev": 2.02, "below_conduction_edge_in_hse06_ev": 2.77, "above_valence_edge_in_r2scan_ev": 1.17}], "vertical_levels": [{"from_charge": "−1", "to_charge": "−2", "above_valence_edge_in_hse06_ev": 3.52, "below_conduction_edge_in_hse06_ev": 1.27}], "states_in_hse06": [{"charge": "0", "unpaired_electrons": 0, "carriers": "on or beside the defect", "lowest_of_the_charges_tried_at_fermi_levels": "below 2.02 eV", "formation_energy_in_r2scan_ev": 3.15, "bonds_of_the_added_La": "O at 2.25, O at 2.27, O at 2.33, O at 2.34, O at 2.38, O at 2.51 Å", "new_bonds_between_anions": ["O56–O61 at 1.43 Å"], "other_minima": [{"uncorrected_energy_over_this_in_hse06_ev": 0.32, "unpaired_electrons": 0}], "unpaired_electrons_tried_in_either_method": [0, 2], "starts": {"HSE06": 2, "r²SCAN": 20}, "largest_force_ev_per_angstrom": 0.044, "relaxed_positions_of_atoms_that_moved_over_0.15_angstrom": {"O6": [4.87, 4.53, 3.87], "O13": [-0.14, 3.95, 3.33], "O17": [4.36, 8.93, 9.73], "O20": [5.07, 5.98, 9.81], "O25": [7.76, 8.47, 3.65], "O26": [4.25, 1.38, 3.58], "O28": [4.46, 3.29, 9.29], "O29": [1.12, 6.31, 3.14], "O33": [-0.44, 8.45, 2.64], "O37": [1.63, 13.31, -1.03], "O40": [7.17, 8.21, 10.77], "O41": [7.71, 4.61, 3.67], "O42": [7.18, 4.24, 0.75], "O44": [4.53, 10.47, 2.78], "O53": [3.99, 1.98, 6.2], "O56": [6.45, 6.68, 13.26], "O58": [3.15, -0.89, 8.8], "O60": [2.76, 7.09, 1.43], "O61": [5.44, 7.84, 2.89], "O68": [2.05, 0.39, 3.23], "Ta80": [5.9, 4.46, 10.16], "Ta88": [5.35, 2.51, 7.44], "Ta90": [1.48, 8.15, 2.16], "Ta93": [6.12, 9.65, 3.51], "Ta99": [2.67, 1.34, 4.85], "Ta100": [3.52, -0.05, 2.09], "La105": [4.78, 7.7, 0.66]}}, {"charge": "−1", "unpaired_electrons": 1, "carriers": "on or beside the defect", "formation_energy_in_r2scan_ev": 4.79, "correction_included_in_hse06_ev": -0.03, "bonds_of_the_added_La": "O at 2.23, O at 2.29, O at 2.38, O at 2.41, O at 2.42, O at 2.47, O at 3.18 Å", "atoms_with_most_spin": [{"atom": "O56", "spin": 0.89, "from_the_added_atom_angstrom": 2.4, "bonds": "Ta at 2.07, La at 2.42 Å"}], "other_minima": [{"uncorrected_energy_over_this_in_hse06_ev": 0.23, "unpaired_electrons": 1}, {"uncorrected_energy_over_this_in_hse06_ev": 0.44, "unpaired_electrons": 1}], "unpaired_electrons_tried_in_either_method": [1], "starts": {"HSE06": 4, "r²SCAN": 20}, "largest_force_ev_per_angstrom": 0.043, "relaxed_positions_of_atoms_that_moved_over_0.15_angstrom": {"O3": [9.56, 6.47, 5.15], "O5": [1.56, 8.88, 3.97], "O9": [0.27, 5.45, 5.78], "O10": [2.34, 9.67, 1.67], "O17": [4.39, 8.95, 9.64], "O18": [5.49, 8.86, 5.2], "O20": [5.03, 6.0, 9.55], "O22": [9.55, 9.48, 0.95], "O23": [8.39, 1.71, 3.17], "O25": [7.67, 8.26, 3.61], "O28": [4.46, 3.29, 9.32], "O29": [1.34, 6.43, 3.14], "O31": [-0.01, 6.25, 8.41], "O33": [-0.52, 8.41, 2.6], "O35": [7.25, 10.59, 2.45], "O37": [1.55, 13.36, -1.01], "O38": [2.42, 7.37, 8.99], "O39": [6.79, 8.07, 7.89], "O40": [6.96, 8.15, 10.79], "O41": [7.75, 4.58, 3.58], "O42": [7.38, 3.81, 0.5], "O44": [4.55, 10.73, 2.93], "O47": [0.35, 7.91, 11.11], "O48": [9.16, 4.77, 7.1], "O56": [6.15, 5.67, 11.96], "O58": [3.13, -0.79, 8.78], "O60": [2.2, 6.91, 0.82], "O61": [5.07, 8.09, 2.67], "O65": [0.89, 1.91, 5.37], "O66": [4.85, 9.87, 7.49], "O67": [6.61, 6.3, 5.11], "O70": [2.07, 4.68, 9.74], "Ta76": [10.0, 7.77, 1.26], "Ta78": [1.18, 6.32, 9.91], "Ta79": [8.65, -0.02, 3.84], "Ta80": [5.88, 4.59, 10.22], "Ta83": [10.55, 6.05, 6.94], "Ta90": [1.3, 8.12, 2.07], "Ta93": [6.0, 9.44, 3.45], "Ta102": [8.16, 6.51, 3.99], "Ta104": [3.72, 8.28, 7.87], "La105": [4.47, 7.58, 0.58]}}, {"charge": "−2", "unpaired_electrons": 0, "lowest_of_the_charges_tried_at_fermi_levels": "above 2.02 eV", "formation_energy_in_r2scan_ev": 5.5, "correction_included_in_hse06_ev": 0.07, "bonds_of_the_added_La": "O at 2.21, O at 2.25, O at 2.30, O at 2.37, O at 2.43 Å", "other_minima": [{"uncorrected_energy_over_this_in_hse06_ev": 0.48, "unpaired_electrons": 0}], "unpaired_electrons_tried_in_either_method": [0], "starts": {"HSE06": 2, "r²SCAN": 13}, "largest_force_ev_per_angstrom": 0.017, "relaxed_positions_of_atoms_that_moved_over_0.15_angstrom": {"O1": [2.85, 5.76, 5.43], "O2": [9.4, 3.8, 9.55], "O3": [9.58, 6.42, 5.2], "O5": [1.7, 8.88, 4.0], "O6": [4.53, 5.03, 3.69], "O9": [0.24, 5.4, 5.78], "O10": [2.42, 9.66, 1.66], "O15": [3.43, 1.99, 1.42], "O17": [4.4, 8.95, 9.67], "O18": [5.51, 8.77, 5.2], "O20": [5.16, 5.78, 9.92], "O21": [5.31, 0.91, 8.44], "O22": [9.54, 9.53, 0.97], "O23": [8.29, 1.63, 2.95], "O25": [7.61, 8.09, 3.52], "O26": [4.13, 1.47, 3.66], "O28": [4.54, 3.22, 9.37], "O29": [1.43, 6.47, 3.21], "O31": [0.04, 6.25, 8.43], "O32": [5.05, 4.26, 6.54], "O33": [-0.38, 8.62, 2.61], "O34": [5.94, 2.96, 3.14], "O35": [7.29, 10.48, 2.45], "O36": [6.76, 3.63, 8.62], "O37": [1.63, 13.37, -0.98], "O38": [2.48, 7.37, 9.03], "O40": [6.96, 8.04, 10.79], "O41": [7.95, 4.56, 3.47], "O42": [6.62, 2.71, 0.55], "O43": [9.64, 0.17, 10.78], "O44": [4.61, 10.71, 2.92], "O46": [9.2, 6.43, 2.18], "O47": [0.42, 7.92, 11.13], "O48": [9.22, 4.76, 7.16], "O52": [4.37, 4.21, 1.02], "O56": [7.45, 4.9, 11.8], "O58": [3.14, -0.79, 8.79], "O60": [2.23, 6.88, 0.85], "O61": [5.01, 8.05, 2.64], "O63": [7.74, 5.65, 9.6], "O65": [0.87, 1.86, 5.32], "O66": [4.87, 9.86, 7.49], "O67": [6.63, 6.19, 5.13], "O68": [2.08, 0.25, 3.29], "O70": [2.15, 4.69, 9.77], "O72": [9.66, 0.53, 5.31], "O74": [9.63, 6.91, 10.47], "O75": [2.52, 3.41, 3.99], "Ta76": [10.12, 7.86, 1.31], "Ta78": [1.24, 6.3, 9.94], "Ta79": [8.61, 0.01, 3.78], "Ta80": [6.15, 4.32, 10.3], "Ta83": [10.58, 6.03, 6.95], "Ta86": [1.46, 5.08, 4.41], "Ta87": [9.23, 5.03, 10.88], "Ta90": [1.41, 8.16, 2.1], "Ta93": [6.05, 9.33, 3.43], "Ta95": [7.52, 3.2, 2.14], "Ta96": [1.49, -0.08, 9.14], "Ta100": [3.61, -0.01, 2.19], "Ta101": [11.05, 0.75, 6.56], "Ta102": [8.21, 6.35, 4.0], "Ta104": [3.73, 8.32, 7.88], "La105": [4.5, 7.52, 0.56]}}]}